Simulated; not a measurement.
{"formula": "CaZn2Al2", "space_group": "P4/nmm", "property": "relaxed structure and formation energy", "method": {"name": "r²SCAN", "program": "dft", "known_error": "On alloys and other crystals with few anions or none in our tests, it missed measured formation enthalpies by 0.05 eV per atom and volumes by 1.5% on average. Its competing phases and elements may have used any of our builds. Put on one zero, their energies agreed within 0.13 meV per atom in nine of ten, but about one magnetic run in fifty ended in another state."}, "notes": ["A learned potential took the relaxation's first steps, and DFT finished it. No distortion of lower symmetry was looked for, except any that an order of spins or orbitals brings, so the crystal may be unstable against one.", "The hull is built from a list of measured and predicted phases of these elements, in the same method. Most of those were relaxed by a learned potential and then loosely by DFT, which in a few left the potential's cell as it was.", "The states at the Fermi level are averaged over about 0.1 eV.", "A label such as Zn1 counts that element's sites, in the structure's order.", "The formation energy is relative to fcc Ca, hcp Zn and fcc Al."], "structure": {"origin_choice": 2, "cell": {"a": 4.169, "c": 11.054}, "sites": [["Ca", "2c", 0.25, 0.25, 0.2489], ["Zn", "2a", 0.75, 0.25, 0], ["Zn", "2c", 0.25, 0.25, 0.6396], ["Al", "2b", 0.75, 0.25, 0.5], ["Al", "2c", 0.25, 0.25, 0.8653]], "relaxed_in": "r²SCAN", "before_relaxation": {"source": "a calculated one from the Alexandria database", "space_group": "P4/nmm", "origin_choice": 2, "cell": {"a": 4.183, "c": 11.248}, "sites": [["Ca", "2c", 0.25, 0.25, 0.2476], ["Zn", "2a", 0.75, 0.25, 0], ["Zn", "2c", 0.25, 0.25, 0.641], ["Al", "2b", 0.75, 0.25, 0.5], ["Al", "2c", 0.25, 0.25, 0.8651]]}}, "values": {"formation_energy_eV_per_atom": -0.295, "energy_above_hull_meV_per_atom": 42, "cohesive_energy_eV_per_atom": 2.74, "band_gap_eV": 0.0, "states_at_fermi_level_per_eV_per_atom": 0.35, "unenhanced_sommerfeld_coefficient_mJ_per_K2_per_mol_of_atoms": 0.82, "density_g_per_cm3": 3.89, "volume_Å3_per_atom": 19.22, "magnetic_order": "none", "dimensions_of_bonding": 3, "is_polar": false, "nearest_neighbours_Å": {"Zn–Al": 2.5, "Ca–Zn": 3.2}, "neighbours": {"Ca": "8 Zn (4 at 3.20 and 4 at 3.45 Å) and 8 Al (4 at 3.21 and 4 at 3.47 Å)", "Zn1": "4 Al at 2.56 Å, 4 Zn at 2.95 Å and 4 Ca at 3.45 Å [distorted cuboctahedron]", "Zn2": "5 Al (1 at 2.50 and 4 at 2.59 Å) and 4 Ca at 3.20 Å", "Al1": "4 Zn at 2.59 Å, 4 Al at 2.95 Å and 4 Ca at 3.47 Å [distorted cuboctahedron]", "Al2": "5 Zn (1 at 2.50 and 4 at 2.56 Å) and 4 Ca at 3.21 Å"}, "lowest_mixture_of_other_formulas": [{"formula": "CaZnAl3", "space_group": "I4mm", "share_of_atoms": 0.625, "formation_energy_eV_per_atom": -0.314, "structure_is_from": "OQMD"}, {"formula": "CaZn5", "space_group": "P6/mmm", "share_of_atoms": 0.3, "formation_energy_eV_per_atom": -0.263, "structure_is_from": "the Materials Project"}, {"formula": "CaZnAl", "space_group": "Imm2", "share_of_atoms": 0.075, "formation_energy_eV_per_atom": -0.342, "structure_is_by_analogy": true}], "energy_above_that_mixture_meV_per_atom": 6}, "notes_on_the_results": {"notes": ["The crystal lies 42 meV per atom above another structure of this formula, one from the Materials Project in space group I4/mmm. That structure has a formation energy of −0.338 eV per atom and 19.0 Å³ per atom, and is listed with 5 atoms in its primitive cell. On its own mesh of k-points, that structure's gap is zero in r²SCAN. The Materials Project or the COD lists a sample in that space group.", "No lower state came from starting with parallel spins."]}, "run_times": {"relaxation_and_ground_state": ["The learned potential PET-MAD, first guess at the structure, which DFT may not use (10 atoms): 9 s on 4 vCPUs (Intel Xeon).", "r²SCAN single point, 5 runs (10 atoms): from 6 s (196 k-points, light settings) to 11 s (196 k-points, spin-polarised, light settings) on 4 vCPUs (AMD EPYC), summing to 46 s.", "r²SCAN relaxation (10 atoms, 196 k-points, 4 steps): 11 s on 4 vCPUs (AMD EPYC).", "r²SCAN relaxation (10 atoms, 432 k-points, 5 steps): 13 s on 16 vCPUs (AMD EPYC).", "r²SCAN single point with band energies (10 atoms, 256 k-points, bands at 115 k-points): 6 s on 16 vCPUs (AMD EPYC).", "Together these used 9.5 vCPU-minutes."]}}